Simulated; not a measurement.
{"formula": "Mn3AlC2", "space_group": "P6_3/mmc", "property": "orbital make-up of the electronic states", "method": {"name": "r²SCAN, with Löwdin's projections of the states", "program": "our DFT code", "known_error": "In our tests on 61 crystals, our DFT code and VASP agreed within 0.05 eV on a centre and 1 point on a share nine times in ten, but another choice of orbitals often changes a share by 10 to 60% of itself, and typically moves a centre by 0.1 eV, or by 0.3 for an early metal's d and 0.7 for a metal's p."}, "notes": ["Our DFT code projects the states on free atoms' orbitals, made orthogonal by Löwdin's method, and our own script averages over energy, so counts and shares are approximate.", "A shell's centre is the mean energy of the middle 80% of its filled states, over all its element's atoms, and its marks are the means around their 10% and 90% points. Its count includes its share of the bonds, so a formally empty shell has one too.", "Energies are from the Fermi level, and states are counted down to −12 eV, or −17 for Al 3p and C 2p. A shell may have gaps between its marks, so its centre is a mean and needn't be a level. Weight in a distant band can pull a mark far out, and the centre too.", "Densities of states are of both spins, and are converged to about 5%, except beside narrow peaks and in dips. Those at the Fermi level are averaged over about 0.1 eV, so beside a steep edge they take in its tail.", "The rest of the states lies in shells that aren't named, such as most elements' outer s, or in no orbital, as between the atoms. Most metals' empty p shells aren't projected on, so their neighbours' counts and shares take in part of that weight.", "The remaining notes are on the crystal's structure and ground state.", "r²SCAN can give a metal moments that are too large, or that the real one lacks, and can choose the wrong order."], "caution": "The crystal's structure or ground state is in some doubt; see the notes after the results.", "values": {"filled_shells": {"Mn 3d": {"electrons_per_atom": 5.6, "centre_eV": -2.97, "lower_mark_eV": -5.7, "upper_mark_eV": -0.8}, "Al 3p": {"electrons_per_atom": 2.4, "centre_eV": -3.68, "lower_mark_eV": -7.7, "upper_mark_eV": -0.9}, "C 2p": {"electrons_per_atom": 3.4, "centre_eV": -5.02, "lower_mark_eV": -7.0, "upper_mark_eV": -2.1}}, "states_at_the_fermi_level_per_eV_per_atom": 0.18, "mean_states_per_eV_per_atom_in_ranges_from_the_fermi_level": {"−1.5 to 0 eV": 0.55, "−0.3 to 0 eV": 0.25, "0 to 0.3 eV": 0.18, "0 to 1.5 eV": 0.51}, "shares_at_the_fermi_level_percent": {"Mn 3d": 70, "C 2p": 13, "Al 3p": 11, "the rest": 6}, "states_at_the_fermi_level_per_eV_per_atom_of_its_element": {"Mn 3d": 0.25, "Al 3p": 0.12, "C 2p": 0.068}}, "structure": {"cell": {"a": 2.909, "c": 17.196}, "sites": [["Mn", "2a", 0, 0, 0], ["Mn", "4f", "1/3", "2/3", 0.1267], ["Al", "2b", 0, 0, 0.25], ["C", "4f", "1/3", "2/3", 0.5719]], "relaxed_in": "r²SCAN", "starting_structure": "a calculated one from the Open Quantum Materials Database"}, "ground_state": {"method": "r²SCAN", "program": "our DFT code", "energy_above_hull_meV_per_atom": 50, "magnetic_order": "antiferromagnetic"}, "notes_on_the_results": {"notes": ["Within 1.5 eV of the Fermi level the density of states, per eV and atom and averaged over about 0.1 eV, is highest (1.07) at +1.20 eV. Within 1.5 eV of the Fermi level it is lowest (0.17) at +0.05 eV.", "The remaining notes are on the crystal's structure and ground state.", "Against the structure on which the magnetic orders were first compared, the lowest one's relaxation strains the crystal by up to 1.1% and shifts atoms by up to 0.05 Å."]}, "run_times": {"this_property": ["Our DFT code, r²SCAN single point with density of states (12 atoms, 588 k-points, 2,704-point k-mesh for the density of states, spin-polarised): 41 s on 16 vCPUs (Intel Xeon)."]}}